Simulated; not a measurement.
{"formula": "Ba2AgIn4Sn3", "space_group": "P-4m2", "property": "Mössbauer parameters", "of": {"nucleus": "119Sn"}, "method": {"name": "r²SCAN", "program": "dft", "known_error": "In our tests its isomer shifts missed 27 measured ones by 0.12 mm/s on average, and its splittings were typically a quarter off, and too large for tin(II)."}, "notes": ["The parameters are for atoms at rest. Velocities are for the γ ray of 23.87 keV. The splitting has the sign of eQVzz, for the excited level's tabulated quadrupole moment Q of −132 mb (Stone, IAEA, INDC(NDS)-0833, 2021). A site's number counts its element's sites in the structure's order.", "The isomer shift is against CaSnO₃ or SnO₂, from the density at the nucleus by a straight line that is fitted to the measured shifts of 27 sites. How well it ranks similar crystals hasn't been tested.", "Spin–orbit coupling is left out, which can move the gradients at and beside In and Sn. In our tests it moved some heavy elements' by next to nothing, and Bi's in Bi₂Se₃ by over half.", "The remaining notes are on the crystal's structure and ground state.", "r²SCAN puts grey tin, the reference for Sn, about 0.1 eV per atom too far below white tin, the metal (against the real difference in Mehl et al., arXiv:2010.07168). So a metal's formation energy can be about 0.1 eV too high for each Sn atom, as our fit to measured intermetallics also finds, with a wide scatter. That changes its energy above the hull only where elemental Sn is a competing phase."], "values": {"sites": {"Sn1": {"isomer_shift_mm_per_s": 2.33, "quadrupole_splitting_mm_per_s": 1.39, "Vzz_1e21_V_per_m2": -16.7, "asymmetry": 0, "Vzz_axis": "along c"}, "Sn2": {"isomer_shift_mm_per_s": 2.03, "quadrupole_splitting_mm_per_s": 0.1, "Vzz_1e21_V_per_m2": -1.19, "asymmetry": 0.03, "Vzz_axis": "along c (towards a neighbouring In)"}}, "mean_isomer_shift_mm_per_s": 2.13}, "structure": {"cell": {"a": 5.127, "c": 11.557}, "sites": [["Ba", "2g", 0, 0.5, 0.2389], ["Ag", "1a", 0, 0, 0], ["In", "1c", 0.5, 0.5, 0.5], ["In", "1d", 0, 0, 0.5], ["In", "2g", 0, 0.5, 0.8807], ["Sn", "1b", 0.5, 0.5, 0], ["Sn", "2g", 0, 0.5, 0.6324]], "relaxed_in": "r²SCAN", "starting_structure": "a calculated one from the Alexandria database"}, "ground_state": {"method": "r²SCAN", "program": "dft", "energy_above_hull_meV_per_atom": 59, "magnetic_order": "none"}, "notes_on_the_results": {"notes": ["At Sn2, a coarser mesh of k-points changes the quadrupole splitting by 0.01 mm/s.", "By Löwdin's projections, Sn1's valence shell holds 1.37 s and 2.69 p electrons, of which the p orbital along the axis of Vzz holds 1.01 electrons, and the two across it 0.84 each on average; Sn2's valence shell holds 1.30 s and 2.79 p electrons, of which the p orbital along the axis of Vzz holds 0.92 electrons, and the two across it 0.93 each on average. These counts move charge from anions to cations, so they compare only between sites with like neighbours, and to about 0.03 electron. In our tests an imbalance of under 0.2 electron followed the gradient poorly. In a few test crystals an s electron was worth about +3.6 mm/s of shift, and a p electron −0.4."]}, "run_times": {"this_property": ["r²SCAN single point with electric field gradients, 2 runs (10 atoms): 33 s (648 k-points) and 34 s (1,280 k-points) on 16 vCPUs.", "r²SCAN single point (10 atoms, 294 k-points): 46 s on 4 vCPUs (AMD EPYC).", "Together these used 21 vCPU-minutes."]}}